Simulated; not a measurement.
{"formula": "NaCaTaO4", "space_group": "Cmcm", "property": "effective masses", "method": {"name": "r²SCAN without spin–orbit coupling or phonons, as the bare bands' conductivity masses, averaged over each edge's carriers at 300 K", "program": "The DFT code and BoltzTraP2 26.3.1", "known_error": "In our tests against HSE06 with spin–orbit coupling, r²SCAN's mean masses were 8% off for the electrons of 12 semiconductors and 13% off for the holes of nine, which were mostly too light."}, "notes": ["A carrier's mass is the harmonic mean over directions.", "The distance to the next band is the least at one k-point, among the states within 0.1 eV of the edge.", "Coordinates of k are in the reciprocal axes of the conventional cell.", "The remaining notes are on the crystal's structure and ground state.", "In a wide-gap oxide of Ti, V, Nb, Ta, Mo or W, the gap in r²SCAN is typically 0 to 15% below the measured edge of absorption, by our tests."], "structure": {"cell": {"a": 6.158, "b": 9.583, "c": 7.151}, "sites": [["Na", "4c", 0, 0.3215, 0.25], ["Ca", "4a", 0, 0, 0], ["Ta", "4c", 0, 0.6482, 0.25], ["O", "8f", 0, 0.2393, 0.5431], ["O", "8g", 0.2435, 0.5305, 0.25]], "relaxed_in": "r²SCAN", "starting_structure": "a calculated one from the Open Quantum Materials Database"}, "values": {"electron_mass_mₑ": 0.55, "electron_masses_by_direction_mₑ": {"along b": 0.54, "along c": 0.54, "along a": 0.56}, "electron_density_of_states_mass_mₑ": 0.54, "effective_density_of_conduction_states_at_300_K_per_cm3": 1e+19, "conduction_bottom_at": "Γ", "distance_to_the_next_conduction_band_eV": 1.23, "hole_mass_mₑ": 2.4, "hole_masses_by_direction_mₑ": {"along a": 0.98, "along c": 5.0, "along b": 21}, "hole_density_of_states_mass_mₑ": 3.9, "effective_density_of_valence_states_at_300_K_per_cm3": 1.9e+20, "valence_top_at": "zone-boundary point k = (0, 1, 0)", "distance_to_the_next_valence_band_eV": 0.08}, "ground_state": {"method": "r²SCAN", "program": "dft", "energy_above_hull_meV_per_atom": 75, "magnetic_order": "none"}, "run_times": {"this_property": ["r²SCAN single point with band energies (14 atoms, 48 k-points, bands at 52 k-points): 19 s on 4 vCPUs (Intel Xeon).", "r²SCAN single point with band energies, 4 runs (14 atoms, 48 k-points): from 8 s (bands at 248 k-points) to 18 s (bands at 320 k-points) on 16 vCPUs (Intel Xeon), summing to 56 s.", "BoltzTraP2, band interpolation and Boltzmann transport (14 atoms, 5 bands, 445 irreducible k-points): 6 s on 4 vCPUs (AMD EPYC).", "Together these used 17 vCPU-minutes."]}}